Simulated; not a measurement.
{"formula": "NaLiHSiB3O8", "space_group": "P2_1/c", "property": "the elastic constants, and the bulk, shear and Young's moduli", "method": {"name": "small strains, starting from the crystal as relaxed in r²SCAN+D4", "program": "our DFT code", "run_in": "r²SCAN+D4", "as_run": ["Our DFT code strained the relaxed crystal, in r²SCAN+D4."], "in_general": "The cell is strained slightly along each independent direction, its atoms are relaxed, and the elastic constants are read from the stresses, in the ground state's own method and magnetic order. The moduli are Hill's means for a dense polycrystal at 0 K. They say how a perfect crystal gives at first, and nothing of when it yields or breaks. Our DFT code, VASP or ABINIT gives the forces and stresses, and our own scripts fit the constants to them. Outside our DFT code they also relax the atoms, and they correct VASP's stress for its cutoff."}, "notes": ["Our DFT code strained the relaxed crystal, in r²SCAN+D4."], "values": {"bulk_modulus_in_GPa": 59, "shear_modulus_in_GPa": 38, "Young's_modulus_in_GPa": 94}, "structure": {"cell": {"a": 6.713, "b": 13.75, "c": 7.63, "beta": 124.06}, "sites": [["Na", "4e", 0.0312, 0.0082, 0.2456], ["Li", "4e", 0.4581, 0.1987, 0.1324], ["H", "4e", 0.3111, 0.6153, 0.048], ["Si", "4e", 0.0432, 0.7478, 0.7044], ["B", "4e", 0.2326, 0.1507, 0.6879], ["B", "4e", 0.3183, 0.6495, 0.5797], ["B", "4e", 0.4642, 0.0048, 0.7143], ["O", "4e", 0.0272, 0.153, 0.7108], ["O", "4e", 0.1232, 0.6574, 0.3562], ["O", "4e", 0.1875, 0.2221, 0.5257], ["O", "4e", 0.2475, 0.0505, 0.6205], ["O", "4e", 0.2758, 0.7163, 0.7056], ["O", "4e", 0.3177, 0.546, 0.6438], ["O", "4e", 0.4532, 0.172, 0.8873], ["O", "4e", 0.4689, 0.5915, 0.1604]], "relaxed_in": "r²SCAN+D4", "starting_structure": "a measured one from the Crystallography Open Database"}, "notes_on_the_results": {"notes": ["Elastic constants in GPa (atoms relaxed under strains of about 1%, x along a and y in the plane of a and b): C₁₁ = 128, C₁₂ = 29.5, C₁₃ = 11.7, C₂₂ = 111, C₂₃ = 43.7, C₃₃ = 132, C₄₄ = 35.1, C₅₅ = 44.6, C₆₆ = 31.0, C₁₅ = 5.3, C₂₅ = 3.7, C₃₅ = 17.1, C₄₆ = 13.2.", "A polycrystal, by Hill's mean: bulk modulus 59.1 GPa, shear modulus 38.3 GPa, Young's modulus 94.4 GPa, Poisson's ratio 0.23.", "A scan of these strained cells with the program dftd4 found no sharp step in D4."]}, "run_times": {"this_calculation": ["Our DFT code, r²SCAN+D4 relaxation in a fixed cell for the elastic constants, 9 runs (60 atoms, 40 k-points): from 25 s (4 steps) to 78 s (8 steps) on 16 vCPUs, summing to 8.0 min.", "dftd4, D4 dispersion coefficients under strain (60 atoms): 5 s on 4 vCPUs (AMD EPYC).", "Together these used 2.1 vCPU-hours."]}}